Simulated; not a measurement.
{"formula": "Co6CuGa5", "space_group": "Immm", "property": "magnetic ground state among collinear orders", "method": {"name": "r²SCAN", "program": "dft", "known_error": "On metals of V to Ni other than oxides and halides in our tests, it told rightly whether a magnet has a net moment or is an antiferromagnet in 82 of 96, made strong magnets' net moments 14% too large on average, and gave moments to 13 of 22 that have no magnetic order. Its competing phases and elements may have used any of our builds. Put on one zero, their energies agreed within 0.13 meV per atom in nine of ten, but about one magnetic run in fifty ended in another state."}, "notes": ["The moments are spins alone, and a site's is that within a sphere whose radius is about 0.4 of its atom's shortest bond.", "A label such as Co1 counts that element's sites, in the structure's order.", "r²SCAN puts the magnetic metals Cr, Fe and Co too low in energy beside many of their compounds, so one that has been made can seem unstable, most of all where that element is among its competing phases.", "Plain r²SCAN's moments in the antiferromagnetic metals that we tested were about right where the measured ones are large, but 1 to 2 μB too high where those are about 2 μB or less. Plain r²SCAN also gives moments, small or large, to many metals that have no magnetic order."], "caution": "Some of these results are doubtful; see the notes after them.", "structure": {"cell": {"a": 3.958, "b": 5.92, "c": 11.909}, "sites": [["Co", "4g", 0, 0.2554, 0], ["Co", "8l", 0, 0.2474, 0.3321], ["Cu", "2b", 0, 0.5, 0.5], ["Ga", "2c", 0.5, 0.5, 0], ["Ga", "4i", 0, 0, 0.1609], ["Ga", "4j", 0.5, 0, 0.3314]], "relaxed_in": "r²SCAN", "starting_structure": "a calculated one from the Alexandria database"}, "values": {"magnetic_order": "antiferromagnetic", "kind_of_order_is_decided_in_this_method": true, "net_moment_μB_per_formula_unit": 0.0, "site_moments_μB": {"Co1": [1.11, -1.11], "Co2": [0.94, -0.94]}, "list_of_orders": [{"order": "the ground state's order (spins opposed in all of the Co2–Co2 pairs at 2.80 Å, all of the Co1–Co2 pairs at 2.81 Å and none of the Co1–Co1 pairs at 2.91 Å)", "energy_meV_per_magnetic_atom": -13.2}, {"order": "spins opposed in none of the Co2–Co2 pairs at 2.80 Å, all of the Co1–Co2 pairs at 2.81 Å and none of the Co1–Co1 pairs at 2.91 Å", "energy_meV_per_magnetic_atom": 0}, {"order": "spins opposed in all of the Co2–Co2 pairs at 2.80 Å, half of the Co1–Co2 pairs at 2.81 Å and none of the Co1–Co1 pairs at 2.91 Å", "energy_meV_per_magnetic_atom": 9.9}]}, "ground_state": {"method": "r²SCAN", "program": "dft", "energy_above_hull_meV_per_atom": 41}, "notes_on_the_results": {"notes": ["By their coarse meshes of k-points, the list's energies can be several meV off.", "Spins are opposed in all of the Co2–Co2 pairs at 2.78 Å and in all of the Co1–Co2 pairs at 2.81 Å. The spins form alternating (100) layers, 2.0 Å apart.", "This is the lowest state found from 27 collinear starts. The list's distances and energies, per Co, are from rougher runs with fewer k-points, on the structure relaxed from parallel spins. With the two compared states relaxed and with the full k-points, this state lies 13.4 meV per Co below the state that parallel spins led to. Some spins of a parallel start turned over by themselves, so there is no relaxed parallel state to compare with. The list leaves out further states, from +15.5 up."]}}